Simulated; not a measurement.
{"formula": "LiSrAlSb2", "space_group": "P3m1", "property": "Mössbauer parameters", "of": {"nucleus": "121Sb"}, "method": {"name": "r²SCAN+rVV10", "program": "dft", "known_error": "In our tests its isomer shifts missed 16 measured ones by 0.5 mm/s on average, and its quadrupole couplings missed 83 measured ones of various elements, three of them Sb's, by 10% in the median."}, "notes": ["The parameters are for atoms at rest. Velocities are for the γ ray of 37.13 keV. The coupling is eQVzz, for the ground level's tabulated quadrupole moment Q of −543 mb (Stone, IAEA, INDC(NDS)-0833, 2021). A site's number counts its element's sites in the structure's order.", "The isomer shift is against InSb, from the density at the nucleus by a straight line that is fitted to the measured shifts of 16 sites. In our tests that line put InSb itself at +0.47 mm/s, and not at zero. How well it ranks similar crystals hasn't been tested.", "Spin–orbit coupling is left out, which can move the gradients at and beside Sb. In our tests it moved some heavy elements' by next to nothing, and Bi's in Bi₂Se₃ by over half.", "The remaining notes are on the crystal's structure and ground state.", "The ground state's two gaps alone don't show whether spin–orbit coupling has inverted the bands.", "With spin–orbit coupling a gap in r²SCAN+rVV10 is usually too narrow, unless the bands are inverted, so it needn't be nearer the real one than the gap without."], "caution": "The crystal's structure or ground state is in some doubt; see the notes after the results.", "structure": {"cell": {"a": 4.538, "c": 7.779}, "sites": [["Li", "1a", 0, 0, 0], ["Sr", "1b", "1/3", "2/3", 0.3409], ["Al", "1c", "2/3", "1/3", 0.7644], ["Sb", "1a", 0, 0, 0.6301], ["Sb", "1c", "2/3", "1/3", 0.0984]], "relaxed_in": "r²SCAN+rVV10", "starting_structure": "a calculated one from the Materials Project"}, "values": {"sites": {"Sb1": {"isomer_shift_mm_per_s": 1.12, "quadrupole_coupling_mm_per_s": 7.3, "Vzz_1e21_V_per_m2": -16.7, "asymmetry": 0, "Vzz_axis": "along c (towards a neighbouring Li)"}, "Sb2": {"isomer_shift_mm_per_s": 1.57, "quadrupole_coupling_mm_per_s": -9.84, "Vzz_1e21_V_per_m2": 22.4, "asymmetry": 0, "Vzz_axis": "along c (towards a neighbouring Al)"}}, "mean_isomer_shift_mm_per_s": 1.35}, "ground_state": {"method": "r²SCAN+rVV10", "program": "dft", "energy_above_hull_meV_per_atom": 41, "magnetic_order": "none"}, "notes_on_the_results": {"notes": ["By Löwdin's projections, Sb1's valence shell holds 1.47 s and 3.84 p electrons, of which the p orbital along the axis of Vzz holds 1.44 electrons, and the two across it 1.20 each on average; Sb2's valence shell holds 1.46 s and 4.20 p electrons, of which the p orbital along the axis of Vzz holds 1.19 electrons, and the two across it 1.51 each on average. These counts move charge from anions to cations, so they compare only between sites with like neighbours, and to about 0.03 electron. In our tests such counts followed large changes of a gradient, but not always those of about 10%. In a few test crystals an s electron was worth about −19 mm/s of shift, and a p electron +1.", "The remaining notes are on the crystal's structure and ground state.", "The crystal lies 41 meV per atom above another structure of this formula, one from our own calculations in space group P2/m.", "In r²SCAN+rVV10, a gap as narrow as this crystal's is often half the real one, or less."]}, "run_times": {"this_property": ["r²SCAN+rVV10 single point with electric field gradients (5 atoms, 320 k-points): 17 s on 4 vCPUs (Intel Xeon).", "r²SCAN+rVV10 single point (5 atoms, 320 k-points): 21 s on 4 vCPUs (Intel Xeon).", "Together these used 2.5 vCPU-minutes."]}}